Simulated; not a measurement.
{"formula": "CoNb2O6", "space_group": "P4_2/mnm", "property": "Bader charges", "method": {"name": "r²SCAN+U (U = 2.3 eV on Co), with Bader's analysis of the density", "program": "our DFT code", "known_error": "In our tests on over 100 crystals, our DFT code's and VASP's mean charges of an element differed by 0.01 e in the median, and by about 0.3 e at most, in perchlorates, where our DFT code's match a calculation with all the electrons."}, "notes": ["A Bader charge is not an oxidation state: in a salt it's usually smaller, and in an alloy it also counts how the atoms share the space.", "Our own script averages the atoms' charges, and gives any maximum of the density on a bond between two like atoms of a non-metal or metalloid to those atoms.", "The remaining notes are on the crystal's structure and ground state.", "In our tests on oxides, the gap in r²SCAN with a U missed measured ones by 0.5 eV on average, and was about as often too wide as too narrow.", "r²SCAN+U can choose the wrong magnetic order, or give one to a crystal that really has none."], "values": {"mean_charges_e": {"Co": 1.47, "Nb": 2.91, "O": -1.22}, "mean_basin_volumes_Å3": {"Co": 9.2, "Nb": 8.9, "O": 12.7}}, "structure": {"cell": {"a": 4.753, "c": 9.141}, "sites": [["Co", "2a", 0, 0, 0], ["Nb", "4e", 0, 0, 0.331], ["O", "4f", 0.311, 0.311, 0], ["O", "8j", 0.2958, 0.2958, 0.324]], "relaxed_in": "r²SCAN+U (U = 2.3 eV on Co)", "starting_structure": "a calculated one from the Materials Project"}, "ground_state": {"method": "r²SCAN+U", "program": "our DFT code", "energy_above_hull_meV_per_atom": 24, "magnetic_order": "antiferromagnetic"}, "notes_on_the_results": {"notes": ["The remaining notes are on the crystal's structure and ground state.", "The crystal lies 24 meV per atom above another structure of this formula, a measured one (COD 8103680) in space group Pbcn."]}, "run_times": {"this_property": ["Our DFT code, r²SCAN+U single point with Bader charges (36 atoms, 96 k-points, spin-polarised): 89 s on 16 vCPUs (Intel Xeon)."]}}